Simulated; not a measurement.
{"formula": "Cs3VCl6", "space_group": "P2_1/c", "property": "relaxed structure and formation energy", "method": {"name": "r²SCAN+U+rVV10 (U = 1 eV on V)", "program": "dft", "known_error": "On oxides and halides with a U in our tests, it missed measured formation enthalpies by 0.03 eV per atom and volumes by 2% on average. Its competing phases and elements may have used any of our builds. Put on one zero, their energies agreed within 0.13 meV per atom in nine of ten, but about one magnetic run in fifty ended in another state."}, "notes": ["A learned potential took the relaxation's first steps, and DFT finished it. No distortion of lower symmetry was looked for, except any that an order of spins or orbitals brings, so the crystal may be unstable against one.", "The hull is built from a list of measured and predicted phases of these elements, in the same method. Most of those were relaxed by a learned potential and then loosely by DFT, which in a few left the potential's cell as it was.", "The energies of the metals with a U, and of O₂, F₂ and Cl₂, each have a shift that is fitted to measured formation enthalpies.", "A label such as Cs1 counts that element's sites, in the structure's order.", "The formation energy is relative to bcc Cs, V's fitted energy and Cl₂'s fitted energy.", "In our tests on five chlorides and bromides, the gap in r²SCAN with a U was up to 1.5 eV too narrow.", "r²SCAN+U+rVV10 can choose the wrong magnetic order, or give one to a crystal that really has none."], "caution": "Some of these results are doubtful; see the notes after them.", "values": {"formation_energy_eV_per_atom": -2.003, "energy_above_hull_meV_per_atom": 38, "band_gap_eV": 1.66, "gap_is_direct": false, "least_direct_gap_eV": 1.68, "density_g_per_cm3": 3.25, "volume_Å3_per_atom": 33.84, "magnetic_order": "ferromagnetic", "kind_of_order_is_decided_in_this_method": false, "net_moment_μB_per_formula_unit": 2.0, "dimensions_of_bonding": 3, "is_polar": false, "nearest_neighbours_Å": {"V–Cl": 2.4, "Cs–Cl": 3.27}, "neighbours": {"Cs1": "6 Cl (2 at 3.27, 2 at 3.29 and 2 at 3.30 Å) [CsCl₆ octahedron, angles 85 to 95°]", "Cs2": "9 Cl at 3.42 to 4.18 Å [1 more Cl at 4.76 Å]", "V": "6 Cl at 2.40 Å [VCl₆ octahedron]", "Cl1": "1 V at 2.40 Å and 4 Cs (3 at 3.27 to 3.52 and 1 at 4.18 Å)", "Cl2": "1 V at 2.40 Å and 4 Cs at 3.30 to 3.80 Å", "Cl3": "1 V at 2.40 Å and 4 Cs (1 at 3.29, 1 at 3.56 and 2 at 3.75 Å)"}, "lowest_mixture_of_other_formulas": [{"formula": "Cs3V2Cl9", "space_group": "P6_3/mmc", "share_of_atoms": 0.7, "formation_energy_eV_per_atom": -1.935, "structure_is_from": "the Materials Project"}, {"formula": "CsCl", "space_group": "Pm-3m", "share_of_atoms": 0.3, "formation_energy_eV_per_atom": -2.285, "structure_is_from": "the Materials Project"}], "energy_above_that_mixture_meV_per_atom": 37}, "structure": {"cell": {"a": 7.534, "b": 8.071, "c": 13.462, "beta": 124.22}, "sites": [["Cs", "2a", 0, 0, 0], ["Cs", "4e", 0.2744, 0.0614, 0.7526], ["V", "2d", 0.5, 0, 0.5], ["Cl", "4e", 0.2233, 0.02, 0.2898], ["Cl", "4e", 0.2631, 0.6553, 0.0306], ["Cl", "4e", 0.3803, 0.2541, 0.537]], "relaxed_in": "r²SCAN+U+rVV10 (U = 1 eV on V)", "before_relaxation": {"source": "a calculated one from the Alexandria database", "space_group": "P2_1/c", "cell": {"a": 7.933, "b": 8.059, "c": 13.629, "beta": 124.27}, "sites": [["Cs", "2a", 0, 0, 0], ["Cs", "4e", 0.2691, 0.0526, 0.7543], ["V", "2d", 0.5, 0, 0.5], ["Cl", "4e", 0.216, 0.0188, 0.2953], ["Cl", "4e", 0.2984, 0.6713, 0.0416], ["Cl", "4e", 0.3813, 0.2456, 0.5454]]}}, "notes_on_the_results": {"notes": ["The crystal lies 38 meV per atom above another structure of this formula, one built by analogy with a form of Cs₃ErCl₆, in space group C2/c. That structure has a formation energy of −2.041 eV per atom and 31.6 Å³ per atom, and is listed with 40 atoms in its primitive cell. On its own mesh of k-points, that structure's gap is 1.6 eV in r²SCAN+U+rVV10 (a full calculation may find another magnetic order, and a gap that differs by about 1 eV).", "The magnetic order is undecided, since the lowest states are too close to rank with confidence. The spins lie 7.5 Å or more apart and hardly couple, so they would be paramagnetic at all but the lowest temperatures.", "Occupations of the d shells' natural orbitals, out of 1 for each spin, with U = 1 eV on V: V, majority 0.99 × 2, 0.28 × 2, 0.12 and minority 0.23 × 2, 0.09, 0.07 × 2.", "The electrons with a U may settle in several states, and this is the lowest that a search found in this cell.", "The band gap is indirect, from the zone-boundary point k = (0.5, 0.5, −0.5) to Γ. Both edges of the gap belong to the majority spin. The least direct gap within one spin lies at the zone-boundary point k = (0.5, 0.5, −0.5). Here k is in the reciprocal axes of the conventional cell."]}, "run_times": {"relaxation_and_ground_state": ["The learned potential PET-OMat, first guess at the structure, which DFT may not use (20 atoms): 7 s on 4 vCPUs (Intel Xeon).", "r²SCAN+U+rVV10 single point, 12 runs (spin-polarised): from 12 s (20 atoms, 16 k-points, light settings) to 49 s (20 atoms, 60 k-points) on 16 vCPUs, summing to 4.3 min.", "r²SCAN+U+rVV10 single point, 3 runs (20 atoms, light settings): from 16 s to 22 s (both of those: 8 k-points, spin-polarised) on 4 vCPUs (Intel Xeon), summing to 55 s.", "r²SCAN+U+rVV10 search for the lowest filling of the orbitals, 2 runs (20 atoms, 4 k-points, spin-polarised, light settings): 46 s to 7.4 min each on 4 vCPUs (Intel Xeon).", "r²SCAN+U+rVV10 relaxation (20 atoms, 18 k-points, spin-polarised, 7 steps): 28 s on 16 vCPUs (AMD EPYC).", "r²SCAN+U+rVV10 single point with band energies, 2 runs (20 atoms, 60 k-points, spin-polarised): 32 s (bands at 37 k-points) and 55 s (bands at 80 k-points) on 16 vCPUs (AMD EPYC).", "Together these used 2.3 vCPU-hours."]}}